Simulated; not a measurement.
{"formula": "NbWMo2", "space_group": "P4/mmm", "property": "relaxed structure and formation energy", "method": {"name": "r²SCAN", "program": "dft", "known_error": "On alloys and other crystals with few anions or none in our tests, it missed measured formation enthalpies by 0.05 eV per atom and volumes by 1.5% on average. Its competing phases and elements may have used any of our builds. Put on one zero, their energies agreed within 0.13 meV per atom in nine of ten, but about one magnetic run in fifty ended in another state."}, "notes": ["A learned potential took the relaxation's first steps, and DFT finished it. No distortion of lower symmetry was looked for, except any that an order of spins or orbitals brings, so the crystal may be unstable against one.", "The values with spin–orbit coupling rest on a further run, with no atom moved. All the others leave it out.", "The hull is built from a list of measured and predicted phases of these elements, in the same method. Most of those were relaxed by a learned potential and then loosely by DFT, which in a few left the potential's cell as it was.", "In our tests the cohesive energies of 22 transition metals missed by 0.4 eV per atom on average, and a compound carries its elements' errors in proportion.", "The states at the Fermi level are averaged over about 0.1 eV.", "The formation energy is relative to bcc Nb, bcc W and bcc Mo."], "caution": "Some of these results are doubtful; see the notes after them.", "structure": {"cell": {"a": 3.186, "c": 6.387}, "sites": [["Nb", "1a", 0, 0, 0], ["W", "1b", 0, 0, 0.5], ["Mo", "2h", 0.5, 0.5, 0.255]], "relaxed_in": "r²SCAN", "before_relaxation": {"source": "a calculated one from the Open Quantum Materials Database", "space_group": "P4/mmm", "cell": {"a": 3.198, "c": 6.415}, "sites": [["Nb", "1a", 0, 0, 0], ["W", "1b", 0, 0, 0.5], ["Mo", "2h", 0.5, 0.5, 0.2548]]}}, "values": {"formation_energy_eV_per_atom": -0.091, "energy_above_hull_meV_per_atom": 16, "cohesive_energy_eV_per_atom": 6.51, "band_gap_eV": 0.0, "states_at_fermi_level_per_eV_per_atom": 0.46, "unenhanced_sommerfeld_coefficient_mJ_per_K2_per_mol_of_atoms": 1.08, "density_g_per_cm3": 12.0, "volume_Å3_per_atom": 16.21, "magnetic_order": "none", "formation_energy_with_spin_orbit_eV_per_atom": -0.085, "band_gap_with_spin_orbit_eV": 0.0, "states_at_fermi_level_with_spin_orbit_per_eV_per_atom": 0.46, "dimensions_of_bonding": 3, "is_polar": false, "nearest_neighbours_Å": {"W–Mo": 2.74, "Nb–Mo": 2.78}, "neighbours": {"Nb": "8 Mo at 2.78 Å, 4 Nb at 3.19 Å and 2 W at 3.19 Å", "W": "8 Mo at 2.74 Å, 4 W at 3.19 Å and 2 Nb at 3.19 Å", "Mo": "4 W at 2.74 Å, 4 Nb at 2.78 Å and 6 Mo (1 at 3.13, 4 at 3.19 and 1 at 3.26 Å)"}, "lowest_mixture_of_other_formulas": [{"formula": "Nb2W3Mo4", "space_group": "P-3m1", "share_of_atoms": 0.75, "formation_energy_eV_per_atom": -0.096, "structure_is_from": "Alexandria"}, {"formula": "NbMo2", "space_group": "I4/mmm", "share_of_atoms": 0.25, "formation_energy_eV_per_atom": -0.114, "structure_is_from": "OQMD"}], "energy_above_that_mixture_meV_per_atom": 9}, "notes_on_the_results": {"notes": ["The crystal lies 16 meV per atom above another structure of this formula, one from OQMD in space group Fm-3m. That structure has a formation energy of −0.107 eV per atom and 16.2 Å³ per atom, and is listed with 4 atoms in its primitive cell. On its own mesh of k-points, that structure's gap is zero in r²SCAN.", "No lower state came from starting with parallel or opposed spins."]}, "run_times": {"relaxation_and_ground_state": ["The learned potential PET-MAD, first guess at the structure, which DFT may not use (4 atoms): 14 s on 4 vCPUs (AMD EPYC).", "r²SCAN single point, 11 runs: from 6 s (4 atoms, 486 k-points, light settings) to 18 s (8 atoms, 256 k-points, spin-polarised, light settings) on 4 vCPUs (Intel Xeon), summing to 1.9 min.", "r²SCAN relaxation (4 atoms, 512 k-points, 6 steps): 11 s on 4 vCPUs (Intel Xeon).", "r²SCAN relaxation (4 atoms, 3,150 k-points, 5 steps): 19 s on 16 vCPUs (Intel Xeon).", "r²SCAN single point with band energies (4 atoms, 648 k-points, bands at 306 k-points): 11 s on 4 vCPUs (Intel Xeon).", "r²SCAN single point with density of states (4 atoms, 2,250 k-points): 17 s on 4 vCPUs (Intel Xeon).", "r²SCAN+SOC single point with density of states (4 atoms, 2,250 k-points): 19 s on 16 vCPUs (Intel Xeon).", "Together these used 21 vCPU-minutes."]}}